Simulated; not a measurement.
{"formula": "La2Sn2O7", "space_group": "Fd-3m", "property": "surface energy and band edges", "of": {"face": "(3 1 1)", "terminations": ["half a plane of O, with O at 0.15 Å beneath it as cut", "half a plane of O, with O at 0.23 Å beneath it as cut"]}, "method": {"name": "r²SCAN on a slab", "program": "dft"}, "notes": ["The cut leaves half of one plane on each side, and a face that ends in a whole plane can have very different values.", "The cut breaks 12.6 La–O (2.32 to 2.63 Å) and 9.4 Sn–O (2.08 Å) bonds per nm², for the two new faces together.", "The slab's two sides differ, so its energy and stress are their means, and any pair of numbers is in the order of the terminations.", "The slab is bare and stoichiometric. A learned potential (PET-OMat) chose its cut.", "The values leave out spin–orbit coupling.", "The remaining notes are on the crystal's structure and ground state.", "The gap in r²SCAN is typically 20 to 30% too narrow, by our tests."], "caution": "Some of these results are doubtful; see the notes after them.", "structure": {"origin_choice": 2, "cell": {"a": 10.728}, "sites": [["La", "16c", 0, 0, 0], ["Sn", "16d", 0.5, 0.5, 0.5], ["O", "8a", 0.125, 0.125, 0.125], ["O", "48f", 0.4201, 0.125, 0.125]], "relaxed_in": "r²SCAN", "starting_structure": "a calculated one from the Materials Project", "slab": {"atoms": 132, "thickness_A": 19.4, "surface_cell": {"a": 7.59, "b": 13.14, "gamma": 106.8}}}, "values": {"mean_surface_energy_J_per_m2": null, "ionisation_energy_eV": null, "electron_affinity_eV": null}, "ground_state": {"method": "r²SCAN", "program": "dft", "energy_above_hull_meV_per_atom": 0, "magnetic_order": "none"}, "notes_on_the_results": {"notes": ["As cut, the slab has an electric field inside, from a polar cut or from charge that passes between its sides, and it wasn't relaxed. Another termination of this face needn't have one. Such a field tilts a slab's levels, and makes its energy depend on its thickness. So its figures are unreliable, and none is given as a value."], "on_the_method": {"known_error": "None applies, since it gives no value."}}, "run_times": {"this_property": ["The learned potential PET-OMat, first guess at the structure, which DFT may not use (22 atoms): 9 s on 4 vCPUs (AMD EPYC).", "The learned potential PET-OMat, screening and relaxations of candidate slabs, 5 runs: from 49 s (at most 128 atoms, 1 face) to 5.7 min (at most 128 atoms, 7 faces) on 16 vCPUs, summing to 13 min.", "r²SCAN single point, 16 runs: from 46 s (22 atoms, 704 k-points) to 39 min (176 atoms, 9 k-points, cell with vacuum) on 16 vCPUs, summing to 2.7 h.", "r²SCAN single point, 4 runs (22 atoms): from 14 s (36 k-points) to 26 s (90 k-points) on 4 vCPUs, summing to 78 s.", "r²SCAN single point, 6 runs (cell with vacuum): from 17 min (110 atoms, 32 k-points) to 2.8 h (176 atoms, 32 k-points) on 32 vCPUs (AMD EPYC), summing to 8.3 h.", "r²SCAN relaxation in a fixed cell, 5 runs (cell with vacuum): from 5.0 min (66 atoms, 6 k-points, 6 steps) to 82 min (110 atoms, 20 k-points, 9 steps) on 16 vCPUs (AMD EPYC), summing to 3.0 h.", "r²SCAN relaxation in a fixed cell (176 atoms, 15 k-points, cell with vacuum, 7 steps): 2.3 h on 32 vCPUs (AMD EPYC).", "r²SCAN single point with band energies (176 atoms, 32 k-points, bands at 15 k-points, cell with vacuum): 2.3 h on 32 vCPUs (AMD EPYC).", "r²SCAN single point with band energies, 2 runs (22 atoms, bands at 1 k-point): 5 s (3×3×3 k-mesh) and 6 s (16 k-points) on 4 vCPUs.", "HSE06 single point, 2 runs: 34 s (22 atoms, 16 k-points) and 2.3 h (66 atoms, 6 k-points, cell with vacuum) on 16 vCPUs (AMD EPYC).", "HSE06 single point, out of memory (110 atoms, 9 k-points, cell with vacuum): 70 s on 16 vCPUs (AMD EPYC).", "Together these used 547 vCPU-hours.", "These runs were for 6 cuts of its faces together."]}}